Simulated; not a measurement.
{"material": "amorphous SiO₂/largely crystalline HfO₂ with an oxide layer of Eu, at 3.6×10¹⁴ cations/cm²", "family": "thinner and thicker dipole layers between amorphous silica and largely crystalline hafnia", "design": {"dopant": "Eu", "codopant": null, "share": 50, "cations": 4}, "added_cations_1e14_per_cm2": {"Eu": 3.63}, "method": "Learned potentials made this structure. NEP89 quenched the two films, and PET-MAD relaxed them, and then, with every mass set to 25 u, melted the middle of the stack at 5000 K, held it at 3200 K for 4.5 ps, cooled it to 1400 K in 9 ps and then to 100 K, and relaxed it. r²SCAN in VASP at 420 eV (PAW, Γ point, dipole correction) then relaxed it for up to 12 steps, towards 0.12 eV/Å. Atoms tagged 0 stayed where the potentials put them, and those tagged 2 moved as one body. A threshold shift is the vacuum step of a blank, which is the same stack with a layer of HfO₂, less this stack's. The learned potential is poor for open 4f shells, so it melted Y in place of Eu, and only the DFT relaxation tells the two apart. There Eu is trivalent, with its 4f electrons held in the core, so their levels are left out of the gap. Our DFT code has no PAW file of Eu, Gd or Yb with 4f in the core, so VASP calculated these cells. The undoped ones are our DFT code's. The blank's layer has as many cations as this one. What HSE06 adds to the blank is taken from a blank with eight. No cell was tested for whether bonds still join the silica to the hafnia.", "check_against_measurements": "At this dose the method failed its check. With La, Al and Y, mean shifts from the blank were 0.165 V off, where predicting no shift gives 0.166, though the three came out in the measured order. From the stack with no layer, which wasn't the check's zero, they were 0.05 V off. The measured values were interpolated or scaled from other doses, and the other elements and quantities are unchecked at this one. No measured shift was compared for Eu.", "limits": "There is no silicon channel, gate metal or fixed charge, and the layer was put at the interface by hand. The potentials have no explicit long-range electrostatics. PET-MAD's energies favour large dipoles more than r²SCAN's do, so it probably exaggerates differences between layers. The slab's free faces can set its gap. The melt's height is fixed by an assumed volume for each oxide, which the added thickness mostly repeats.", "note": "This is one small glass. Its step scatters from glass to glass by 0.6 to 1.2 V, depending on the layer, so only the mean of many is a prediction. A state's shares are of its weight inside VASP's PAW spheres, and another division would give other shares.", "zero_of_the_shifts": "The blank only adds HfO₂ to HfO₂, which should shift nothing, yet its vacuum step lies 0.21 ± 0.05 V from that of the stack with no layer, for an unknown cause. So the zero of these shifts is unsure by about that much, and those from the blank were mostly more negative than the measured ones.", "threshold_shift_of_all_cells_V": {"mean": -0.26, "standard_error": 0.078, "cells": 127, "mean_from_the_stack_with_no_layer": -0.049}, "r2SCAN": {"vacuum_step_hafnia_less_silica_eV": -0.932, "slab_gap_eV": 4.067, "highest_filled_state_shares": {"O": 0.91, "Si": 0.0, "Hf": 0.08, "Eu": 0.01}, "lowest_empty_state_shares": {"O": 0.15, "Si": 0.0, "Hf": 0.85, "Eu": 0.0}, "threshold_shift_V": -0.338, "largest_force_left_eV_per_angstrom": 0.089, "dopants": {"Eu": {"effective_coordination_number": 5.49, "oxygen_bond_angstrom": 2.308, "share_of_its_oxygens_on_Si": 0.38, "share_of_its_oxygens_on_Hf": 0.76}}, "Si_O_Si_bridges": 43, "oxygens_on_one_Si": 10, "O_O_bonds": 0}, "structure_from_the_learned_potentials": {"cell_angstrom": [10.5, 10.5, 28.0], "elements": "O O Si Si O O O O O Si O O O Si Si Si O O Si O Si O O Si O Si O Si O O O O O O O Si Si O Si O Si Si Si O O O Si Si O Si O O O O Si O O Si O O O O O O Si O O O O O Si O Hf O O O O Hf Hf Hf O O O O O Hf O Hf O Hf O O O O Hf Hf O O Hf O O O Hf Hf Hf O O O O Hf O O Hf O O Hf Hf O O O O O O O O Hf O Hf O O O O Hf O O O Hf Hf O Hf O O Hf O O Eu O O Eu O O Eu O Eu", "tags": "0101110001010011111010110011101101100000001000010100000110111011010100112212122211112121211122221212111212221122211211221221111211121221222112121111111111", "positions_angstrom": [[4.548, 9.423, 6.337], [9.832, 3.434, 9.405], [1.286, 8.733, 8.946], [0.365, 2.265, 9.887], [3.935, 7.366, 18.671], [3.517, 1.148, 10.691], [8.358, 1.677, 8.507], [8.595, 7.397, 7.801], [8.01, 4.345, 7.612], [4.136, 5.5, 10.158], [7.079, 8.586, 5.848], [10.209, 1.087, 10.813], [4.397, 6.359, 8.724], [4.321, 5.8, 7.228], [2.886, 10.217, 11.212], [10.142, 8.321, 13.444], [9.277, 9.079, 10.031], [1.182, 8.159, 13.985], [9.128, 5.981, 11.573], [0.946, 1.65, 8.489], [9.355, 7.603, 9.235], [2.76, 8.645, 8.259], [5.928, 1.504, 9.742], [1.249, 4.141, 14.342], [8.089, 6.135, 5.621], [7.242, 4.876, 6.268], [2.432, 10.396, 12.771], [4.436, 2.199, 9.812], [9.328, 7.982, 14.778], [6.336, 0.711, 5.365], [4.317, 7.89, 13.594], [2.548, 5.462, 10.513], [6.229, 2.314, 7.405], [6.244, 8.761, 12.338], [1.79, 4.758, 12.928], [0.662, 1.818, 6.878], [0.393, 9.435, 6.271], [3.767, 2.085, 8.339], [6.037, 2.273, 5.807], [2.039, 2.406, 6.303], [8.977, 3.139, 8.076], [6.831, 1.205, 8.405], [9.373, 10.225, 11.189], [0.237, 0.528, 5.972], [6.647, 10.227, 7.784], [4.456, 2.57, 5.666], [3.451, 2.866, 6.922], [6.739, 10.385, 12.657], [1.895, 8.942, 5.83], [1.44, 4.626, 11.359], [9.952, 2.892, 6.794], [6.951, 3.549, 5.296], [3.434, 4.455, 7.204], [9.718, 8.455, 5.678], [8.378, 7.651, 6.213], [4.558, 3.857, 10.183], [1.43, 3.048, 10.847], [3.227, 8.516, 6.685], [7.289, 10.08, 14.188], [10.449, 5.131, 11.212], [10.037, 9.808, 12.662], [3.613, 6.975, 6.357], [1.485, 5.19, 15.552], [4.869, 6.473, 11.309], [6.135, 9.835, 6.287], [8.585, 6.526, 10.135], [0.512, 7.299, 9.123], [3.955, 8.985, 11.123], [0.296, 9.447, 7.884], [5.799, 5.492, 6.661], [4.805, 7.963, 12.028], [1.62, 9.635, 10.288], [1.489, 0.029, 21.175], [5.324, 8.783, 20.696], [4.067, 10.038, 18.274], [0.12, 0.033, 22.648], [9.019, 7.152, 17.564], [9.326, 1.779, 22.275], [1.488, 7.029, 21.174], [9.326, 8.778, 22.278], [6.65, 6.638, 14.896], [1.878, 2.185, 17.53], [9.957, 1.064, 15.507], [2.653, 8.049, 16.269], [5.369, 7.032, 22.654], [2.878, 9.251, 14.648], [8.18, 0.029, 22.703], [5.628, 8.834, 18.557], [2.601, 1.779, 20.891], [4.695, 5.505, 18.781], [4.733, 10.03, 15.146], [10.276, 3.45, 14.251], [0.121, 7.032, 22.648], [8.18, 3.53, 22.702], [4.073, 8.778, 22.279], [6.737, 7.029, 21.18], [2.21, 2.852, 14.609], [0.073, 5.285, 20.69], [7.804, 1.715, 18.503], [7.849, 1.78, 20.892], [1.853, 0.168, 15.536], [6.699, 10.475, 19.076], [0.382, 0.81, 17.303], [1.488, 3.529, 21.174], [2.448, 8.714, 18.164], [8.18, 7.028, 22.704], [5.369, 0.031, 22.652], [7.849, 5.28, 20.891], [6.871, 3.35, 19.101], [3.475, 1.604, 18.478], [7.851, 8.779, 20.892], [5.369, 3.531, 22.654], [4.073, 5.279, 22.28], [7.497, 2.536, 14.25], [6.504, 6.901, 18.97], [4.074, 1.778, 22.281], [5.798, 1.53, 15.017], [5.055, 3.364, 14.688], [0.074, 8.784, 20.691], [5.323, 5.284, 20.696], [1.138, 7.401, 18.993], [0.12, 3.531, 22.646], [2.928, 3.53, 22.702], [5.623, 0.98, 12.931], [4.478, 1.835, 16.796], [7.236, 6.324, 16.842], [9.515, 2.436, 17.657], [6.738, 0.028, 21.18], [1.724, 0.054, 18.996], [3.672, 3.782, 18.598], [0.495, 9.107, 17.22], [2.928, 0.029, 22.702], [6.101, 8.571, 14.757], [0.073, 1.784, 20.689], [2.602, 8.78, 20.888], [9.32, 0.002, 18.535], [9.325, 5.279, 22.276], [6.737, 3.53, 21.18], [5.322, 1.785, 20.696], [8.835, 2.779, 15.689], [8.095, 4.704, 15.963], [2.928, 7.029, 22.701], [9.818, 8.562, 18.728], [2.601, 5.28, 20.889], [9.74, 7.31, 12.275], [0.464, 7.169, 15.983], [7.862, 0.192, 11.54], [6.413, 8.371, 16.755], [6.791, 4.611, 13.99], [8.002, 5.221, 12.369], [7.205, 1.652, 16.598], [3.536, 3.714, 16.204], [5.398, 5.328, 16.982], [0.884, 1.218, 13.896]]}, "structure_after_r2SCAN": {"cell_angstrom": [10.5, 10.5, 28.0], "elements": "O O Si Si O O O O O Si O O O Si Si Si O O Si O Si O O Si O Si O Si O O O O O O O Si Si O Si O Si Si Si O O O Si Si O Si O O O O Si O O Si O O O O O O Si O O O O O Si O Hf O O O O Hf Hf Hf O O O O O Hf O Hf O Hf O O O O Hf Hf O O Hf O O O Hf Hf Hf O O O O Hf O O Hf O O Hf Hf O O O O O O O O Hf O Hf O O O O Hf O O O Hf Hf O Hf O O Hf O O Eu O O Eu O O Eu O Eu", "tags": "0101110001010011111010110011101101100000001000010100000110111011010100112212122211112121211122221212111212221122211211221221111211121221222112121111111111", "positions_angstrom": [[4.548, 9.423, 6.337], [9.819, 3.396, 9.422], [1.286, 8.733, 8.946], [0.36, 2.23, 9.893], [4.045, 6.998, 18.433], [3.538, 1.057, 10.65], [8.358, 1.677, 8.507], [8.595, 7.397, 7.801], [8.01, 4.345, 7.612], [4.191, 5.423, 10.112], [7.079, 8.586, 5.848], [10.251, 1.023, 10.822], [4.397, 6.359, 8.724], [4.321, 5.8, 7.228], [2.995, 10.087, 11.143], [10.136, 8.161, 13.374], [9.289, 9.033, 9.982], [1.198, 7.958, 13.834], [9.139, 5.833, 11.451], [0.946, 1.65, 8.489], [9.36, 7.557, 9.223], [2.76, 8.645, 8.259], [5.938, 1.47, 9.74], [1.3, 3.902, 14.211], [8.089, 6.135, 5.621], [7.242, 4.876, 6.268], [2.577, 10.158, 12.705], [4.445, 2.142, 9.807], [9.335, 7.86, 14.724], [6.336, 0.711, 5.365], [4.397, 7.7, 13.441], [2.613, 5.4, 10.47], [6.229, 2.314, 7.405], [6.349, 8.588, 12.192], [1.774, 4.707, 12.875], [0.662, 1.818, 6.878], [0.393, 9.435, 6.271], [3.767, 2.085, 8.339], [6.037, 2.273, 5.807], [2.039, 2.406, 6.303], [8.977, 3.139, 8.076], [6.831, 1.205, 8.405], [9.392, 10.155, 11.141], [0.237, 0.528, 5.972], [6.647, 10.227, 7.784], [4.456, 2.57, 5.666], [3.451, 2.866, 6.922], [6.767, 10.217, 12.536], [1.895, 8.942, 5.83], [1.482, 4.588, 11.298], [9.952, 2.892, 6.794], [6.951, 3.549, 5.296], [3.434, 4.455, 7.204], [9.718, 8.455, 5.678], [8.378, 7.651, 6.213], [4.6, 3.789, 10.163], [1.451, 2.999, 10.828], [3.227, 8.516, 6.685], [7.324, 9.916, 14.063], [10.546, 5.172, 11.045], [10.051, 9.644, 12.572], [3.613, 6.975, 6.357], [1.563, 4.838, 15.5], [4.994, 6.332, 11.23], [6.135, 9.835, 6.287], [8.568, 6.454, 10.062], [0.512, 7.299, 9.123], [4.058, 8.854, 10.974], [0.296, 9.447, 7.884], [5.799, 5.492, 6.661], [4.9, 7.828, 11.895], [1.653, 9.594, 10.288], [1.637, -0.353, 20.913], [5.472, 8.401, 20.434], [4.179, 9.682, 18.08], [0.268, -0.349, 22.386], [9.097, 6.855, 17.387], [9.474, 1.396, 22.014], [1.636, 6.647, 20.912], [9.474, 8.395, 22.016], [6.739, 6.388, 14.689], [1.998, 1.86, 17.369], [10.034, 0.794, 15.334], [2.742, 7.751, 16.073], [5.517, 6.65, 22.392], [2.95, 9.002, 14.518], [8.329, -0.354, 22.442], [5.727, 8.485, 18.336], [2.749, 1.397, 20.63], [4.832, 5.152, 18.551], [4.819, 9.724, 15.03], [10.33, 3.214, 14.112], [0.269, 6.65, 22.387], [8.328, 3.147, 22.44], [4.221, 8.396, 22.017], [6.885, 6.647, 20.918], [2.298, 2.626, 14.321], [0.222, 4.903, 20.429], [7.95, 1.355, 18.301], [7.997, 1.397, 20.63], [1.926, -0.089, 15.399], [6.832, 10.09, 18.835], [0.499, 0.497, 17.095], [1.636, 3.147, 20.913], [2.559, 8.36, 17.975], [8.328, 6.646, 22.443], [5.517, -0.351, 22.391], [7.998, 4.898, 20.629], [7.01, 2.992, 18.875], [3.596, 1.245, 18.29], [7.999, 8.396, 20.63], [5.517, 3.149, 22.392], [4.221, 4.896, 22.018], [7.58, 2.235, 14.086], [6.614, 6.536, 18.729], [4.222, 1.396, 22.019], [5.878, 1.219, 14.889], [5.122, 3.017, 14.504], [0.222, 8.401, 20.43], [5.471, 4.902, 20.435], [1.242, 7.035, 18.736], [0.268, 3.148, 22.385], [3.076, 3.148, 22.44], [5.576, 0.724, 12.8], [4.585, 1.478, 16.613], [7.329, 6.035, 16.62], [9.626, 2.121, 17.467], [6.886, -0.354, 20.919], [1.852, -0.295, 18.784], [3.835, 3.412, 18.436], [0.609, 8.811, 17.055], [3.077, -0.353, 22.441], [6.215, 8.324, 14.594], [0.222, 1.402, 20.428], [2.75, 8.397, 20.626], [9.438, -0.312, 18.338], [9.473, 4.897, 22.015], [6.885, 3.147, 20.918], [5.47, 1.402, 20.434], [8.902, 2.49, 15.529], [8.213, 4.436, 15.763], [3.076, 6.647, 22.44], [9.913, 8.256, 18.524], [2.749, 4.897, 20.628], [9.606, 7.156, 12.255], [0.514, 6.838, 15.852], [7.884, 0.132, 11.453], [6.539, 8.072, 16.561], [6.822, 4.322, 13.776], [8.091, 4.889, 12.132], [7.309, 1.354, 16.424], [3.6, 3.416, 16.034], [5.526, 4.996, 16.752], [0.928, 0.983, 13.672]]}, "run_times": ["melt and quench of 2 cells with the learned potential PET-MAD, 64 runs (154 atoms): 1,886 to 5,614 s each on 4 vCPUs (AMD EPYC, Intel Xeon).", "r²SCAN relaxation in VASP, 127 runs (154 atoms): 874 to 3,984 s each on 16 vCPUs (AMD EPYC, Intel Xeon).", "HSE06 single point in VASP, 4 runs (154 atoms): 1,485 to 1,872 s each on 16 vCPUs (AMD EPYC, Intel Xeon)."]}